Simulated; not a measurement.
{"formula": "Sc3Ni2Rh", "space_group": "P4/mmm", "property": "optical response and colour of a metal", "method": {"name": "r²SCAN", "program": "dft", "known_error": "In our tests on 21 metals, its reflectance near 633 nm missed the measured one by 4 percentage points in the median, but by 19 to 28 in copper, TiN and AuAl₂, and in an earlier test by 38 in VN."}, "notes": ["The spectrum is that of independent particles, without local fields or spin–orbit coupling. The free electrons' damping isn't calculated, but taken as 0.1 eV. The transitions between bands are smeared by 0.1 eV, and their lifetimes, which would smooth peaks and dips, are left out.", "A reflectance is a flat surface's at normal incidence, and the colour is that of its mirror reflection in daylight. They and ε are means over polarisations. The film is free-standing and has that mean ε, and the sunlight is AM1.5G. The sphere is far smaller than the wavelength, and a value for a range is a mean over photon energy. The dip is the lowest clear local minimum from 390 to 750 nm, and its place is only rough.", "The lowest plasmon is taken as the first energy at which ε₁ rises through zero with an ε₂ under 2, or under 5 if that zero is sharp. The strongest peak of energy loss can lie far higher. Over 8 eV ε₁ often grazes zero, so the plasmon can be many eV wide, and another zero could have counted. Its energy hasn't been tested against measurement."], "structure": {"cell": {"a": 3.162, "c": 9.554}, "sites": [["Sc", "1a", 0, 0, 0], ["Sc", "2g", 0, 0, 0.3286], ["Ni", "2h", 0.5, 0.5, 0.1639], ["Rh", "1d", 0.5, 0.5, 0.5]], "relaxed_in": "r²SCAN", "starting_structure": "a calculated one from the Open Quantum Materials Database"}, "values": {"unscreened_plasma_energy_of_free_electrons_eV": 5.49, "least_unscreened_plasma_energy_over_polarisations_eV": 5.12, "polarisation_of_plasmon_and_onset": "along c", "lowest_plasmon_eV": 12.72, "interband_onset_eV": null, "reflectance_percent": {"450 nm": 33, "550 nm": 35, "633 nm": 47, "650 nm": 51}, "permittivity_at_633_nm": {"ε1": -2.9, "ε2": 7.6}, "dip_in_reflectance": {"wavelength_nm": 510, "reflectance_percent": 31}, "interband_ε2": {"0.5 eV": 50, "0.75 eV": 50, "1 eV": 19, "1.25 eV": 13, "1.5 eV": 10, "2 eV": 7.1, "3 eV": 10, "5 eV": 12}, "plasmonic_quality_−ε1/ε2_at_633_nm": 0.38, "colour_CIELAB": {"L*": 67, "a*": 10, "b*": 4, "C*": 11}, "sunlight_absorbed_by_an_opaque_piece_percent": 41, "daylight_through_a_10_nm_film_percent": 50, "width_of_hyperbolic_range_eV": 0.0, "absorption_of_a_small_sphere_in_water_um2_per_um3": {"400 to 700 nm": 21, "700 to 1350 nm": 7.3}, "mean_interband_ε2_from_800_to_2500_nm": 28}, "ground_state": {"method": "r²SCAN", "program": "dft", "energy_above_hull_meV_per_atom": 6, "magnetic_order": "none"}, "notes_on_the_results": {"notes": ["The free electrons' plasma energy is 5.49 eV (5.1 across c and 6.2 along c). The plasmon is given for light polarised along c, where the crystal conducts best. That polarisation's ε₁ first rises through zero at 2.10 eV, but with an ε₂ of 7.1 that is too damped to count as a plasmon. The lowest zero that is sharp, or has little loss, is the plasmon at 12.72 eV.", "Up to 8 eV, the mean ε₂ of the transitions between bands has local peaks of 15 at 3.8 eV and 4.1 at 7.2 eV. For light polarised along c, the ε₂ of the transitions between bands is already over 1 at 0.3 eV, the lowest energy that is looked at, so no onset is given. A clear window, in which it stays under 1 just above the plasmon, is looked for only where the plasmon lies under 5 eV.", "At 633 nm, depending on the polarisation, it reflects 49% across c and 44% along c, a contrast of 6 points by the unrounded values.", "Between 0.5 and 5 eV, a small sphere of it in water absorbs with its most prominent peak at 2.01 eV, where its cross-section for each volume is 28 μm² per μm³ and ε is −1.2 + 6.8i for the polarisation that absorbs most. By 5 eV that cross-section has risen further, to 44. The sphere's plasmon needs ε₁ near −3.5 and a small ε₂.", "From 4.44 eV to 4.59 eV, ε₁ is negative for one polarisation and positive for another, and that is the widest of several such stretches. But to count as hyperbolic it has to be larger in size than ε₂ in both, and no such range is 0.05 eV wide. Within that stretch it comes nearest at 4.53 eV, where ε is −1.3 + 14i across c and 1.5 + 15i along c."]}, "run_times": {"this_property": ["r²SCAN single point with independent-particle optics (6 atoms, 588 k-points, 147-point k-mesh for the optics, 105 bands, k·p interpolation between the k-points): 43 s on 4 vCPUs (AMD EPYC)."]}}